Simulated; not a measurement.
{"formula": "LaVO4", "space_group": "P2_1/c", "property": "electric field gradients and quadrupole couplings", "method": {"name": "r²SCAN", "program": "dft", "known_error": "In our tests on 74 crystals, 83 quadrupole couplings of various elements lay typically 10% from the measured ones, and within 25% four times in five, though small ones can be far off."}, "notes": ["The gradients are for atoms at rest. Vzz is the tensor's principal value of largest size. A coupling is the size of eQVzz/h, for the isotope's tabulated quadrupole moment Q (Stone, IAEA, INDC(NDS)-0833, 2021). A site's number counts its element's sites in the structure's order.", "The remaining notes are on the crystal's structure and ground state.", "A real form can lie above another if it is made at high pressure or temperature. DFT can also misrank two forms, as r²SCAN puts rutile above anatase, and hcp Co above bcc.", "In our tests on thirteen oxides of pentavalent V, the gap in r²SCAN was from 13% narrower than the measured one to 30% wider, and more often wider."], "caution": "Some of these results are doubtful; see the notes after them.", "structure": {"cell": {"a": 6.723, "b": 7.29, "c": 8.399, "beta": 125.72}, "sites": [["La", "4e", 0.1756, 0.1564, 0.2781], ["V", "4e", 0.3137, 0.6649, 0.1988], ["O", "4e", 0.1115, 0.6562, 0.6141], ["O", "4e", 0.1815, 0.0016, 0.7541], ["O", "4e", 0.3424, 0.6054, 0.0181], ["O", "4e", 0.3911, 0.2203, 0.1184]], "relaxed_in": "r²SCAN", "starting_structure": "a measured one from the Crystallography Open Database"}, "values": {"sites": {"La": {"Vzz_1e21_V_per_m2": 12.7, "asymmetry": 0.42, "isotope": "139La", "quadrupole_coupling_size_MHz": 63.0, "highest_NQR_line_MHz": 13.3}, "V": {"Vzz_1e21_V_per_m2": -4.3, "asymmetry": 0.65, "Vzz_axis": "at 63° to its shortest bond (to O)", "isotope": "51V", "quadrupole_coupling_size_MHz": 5.41, "highest_NQR_line_MHz": 1.11}, "O1": {"Vzz_1e21_V_per_m2": 1.11, "asymmetry": 0.58, "isotope": "17O", "quadrupole_coupling_size_MHz": 0.69, "highest_NQR_line_MHz": 0.196}, "O2": {"Vzz_1e21_V_per_m2": 1.7, "asymmetry": 0.79, "isotope": "17O", "quadrupole_coupling_size_MHz": 1.05, "highest_NQR_line_MHz": 0.288}, "O3": {"Vzz_1e21_V_per_m2": 1.11, "asymmetry": 0.85, "isotope": "17O", "quadrupole_coupling_size_MHz": 0.689, "highest_NQR_line_MHz": 0.187}, "O4": {"Vzz_1e21_V_per_m2": 1.6, "asymmetry": 0.88, "isotope": "17O", "quadrupole_coupling_size_MHz": 0.988, "highest_NQR_line_MHz": 0.266}}}, "ground_state": {"method": "r²SCAN", "program": "dft", "energy_above_hull_meV_per_atom": 10, "magnetic_order": "none"}, "notes_on_the_results": {"notes": ["By Löwdin's projections, V's d orbitals hold 3.29 electrons, and dxy + dx²−y² − (dxz + dyz)/2 − dz² is −0.03, with z along the axis of Vzz. These counts move charge from anions to cations, so they compare only between sites with like neighbours, and to about 0.03 electron. A positive imbalance makes Vzz more positive, but uneven p orbitals, which aren't counted, often outweigh it.", "Where the asymmetry is near 1, Vzz's sign and axis say little.", "The remaining notes are on the crystal's structure and ground state.", "The crystal lies 10 meV per atom above another structure of this formula, one from the Materials Project in space group I4_1/amd."]}, "run_times": {"this_property": ["r²SCAN single point with electric field gradients (24 atoms, 120 k-points): 9 s on 16 vCPUs (AMD EPYC).", "r²SCAN single point (24 atoms, 120 k-points): 13 s on 16 vCPUs (AMD EPYC).", "Together these used 5.9 vCPU-minutes."]}}